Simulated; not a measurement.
{"title": "On bare α-Al₂O₃(0001), one Al atom takes 3 Cl and then 1 THF", "sort": "ligand addition", "process": "A model of a step in thermal atomic layer etching. Materials and reagents are varied systematically, so this pair needn't be a known or workable etch.", "surface": "bare α-Al₂O₃(0001). The reacting atom is one of the top Al atoms, chosen for its low coordination. It starts with 3 O as neighbours.", "notation": "Each energy is that of its equation's right side less the left, so it's negative where energy is released. What isn't in square brackets is a gas. THF is tetrahydrofuran.", "series": [{"series": "On oxides, a metal atom takes 3 Cl and then 1 THF", "what_changes": "the surface", "here": "bare α-Al₂O₃(0001)"}, {"series": "On bare α-Al₂O₃(0001), one Al atom takes 3 Cl and then 1 of a neutral base", "what_changes": "the ligand", "here": "THF"}, {"series": "On bare α-Al₂O₃(0001), one Al atom takes 3 Cl and then one THF after another", "what_changes": "their number", "here": 1}], "method": {"slab": "The slab was cut from the bulk crystal, with 4 Al–O₃–Al layers, of which the lowest is held. Its back is bare and relaxed. For this record DFT relaxed all but the 35 held atoms of the slab's 140 (Al₅₆O₈₄), in a periodic cell of 12.58 by 12.58 Å at 120° (1.37 nm²) that is 27.5 Å high.", "dft": "Plane-wave PAW DFT in our DFT code, with a cutoff of 570 eV (around which the plane waves fade out), the Γ point alone, Gaussian smearing of 0.02 eV and a dipole correction. Each gas is one molecule in a box, at the same cutoff. Structures were converged on r²SCAN+rVV10's own forces, to 0.03 eV/Å unless a doubt says otherwise, by our optimiser, in which a learned potential only chooses the next point. Each energy is then a single point with a search for lower electronic states, magnetic ones included. The values in HSE06-D3(BJ), rev-vdW-DF2, RPBE and ωB97M-V are such single points on r²SCAN+rVV10's structures, and not those methods' own minima or saddles. RPBE has no dispersion term, so can put a state that dispersion binds, as it does a large adsorbed molecule, far too high.", "search": "Each changed surface was searched with the potential PET-MAD-S 1.6, learned from r²SCAN without spin, with D3(BJ) added, in 480 to 1152 relaxations from random starts, short hot dynamics, ligands placed anew, hops of anions and hops of protons. Only forms in which every ligand is whole and bonded to the reacting atom, and no other metal atom has moved by over 1.6 Å, were counted. Those counts include a deeper search, from new starts and with more moves of anions, for the surface with 3 Cl on its Al atom and 3 H on its O atoms, the surface with 3 Cl and 1 THF on its Al atom and 3 H on its O atoms and the surface without its Al atom and with 3 H in its place. Some of its starts had the Cl and OH where other ligands' searches had put them. The vacancy was also searched without the limit on moves, which gained 0.1 eV at most. Molecules' shapes and spins were searched with the learned potential OrbMol-v2. DFT relaxed the lowest one or few of each, and its own lowest is given. A lower form may exist.", "crystal": "The bulk crystal is Al₂O₃ in the space group R-3c, relaxed in r²SCAN+rVV10, with a 5×5×5 mesh of k-points."}, "known_errors": ["This sort of step hasn't been checked against measurements on surfaces.", "A search with twice the effort and another seed led DFT to a form of one of the changed surfaces over 0.1 eV lower in 11 of 46 repeated cases (by up to 1.33 eV). Those repeats were made without any deeper search. On halides, slabs with 1.5 to 2.1 times the atoms changed 12 cases' energies by 0.076 eV on average (2.1% of their mean size), and by at most 0.22. VASP, on the same structures and where it found the same total moments, changed 26 cases' energies by 0.035 eV on average (1.3% of their mean size), and by at most 0.18. A finer k-mesh changed 24 cases' energies by 0.007 eV on average (0.2% of their mean size), and by at most 0.08.", "With two or more ligands on the atom, one search alone can miss a far lower form. ", "Molecules and crystals passed our check of the changes between like cases, against measured or tabulated enthalpies, which include the vibrations that these energies lack. r²SCAN+rVV10's mean errors, with their shares of the enthalpies' mean size, were 0.17 eV (5%) for 19 sublimations of halides, 0.10 eV (9%) for 13 gaseous dimers and adducts, 0.31 eV (33%) for 9 gas reactions that each exchange two to four F for Cl (half of it from InF₃ alone) and 0.33 eV (35%) for 4 reactions that form gaseous acetylacetonates. In the first two groups its values mostly lie above the enthalpies. On r²SCAN+rVV10's structures the four shares were 4, 8, 50 and 52% in HSE06-D3(BJ); 11, 10, 39 and 46% in rev-vdW-DF2; 43, 42, 41 and 53% in RPBE; 4, 5, 35 and 24% in ωB97M-V.", "Energies are electronic ones, extrapolated to no smearing, with no zero-point, thermal or entropy terms and no spin–orbit coupling. They hold for this slab and coverage, and the slab's size wasn't varied for this case.", "These are differences between minima. No barrier was calculated, nor any decomposition of the ligands, and each gas is the one written molecule, though some would condense or form larger ones."], "values": [{"quantity": "energy to take up the last ligand", "definition": "[the surface with 3 Cl on its Al atom and 3 H on its O atoms] + THF → [the surface with 3 Cl and 1 THF on its Al atom and 3 H on its O atoms]", "eV": {"r²SCAN+rVV10": 1.35, "HSE06-D3(BJ)": 1.32, "rev-vdW-DF2": 1.38, "RPBE": 2.23, "ωB97M-V": 1.27}, "agreement": "The 4 methods with dispersion agree on the sign, and span 0.11 eV, or 8% of r²SCAN+rVV10's value. RPBE, without dispersion, has the same sign as r²SCAN+rVV10."}, {"quantity": "energy for the atom to leave with its ligands", "definition": "[the surface with 3 Cl and 1 THF on its Al atom and 3 H on its O atoms] → [the surface without its Al atom and with 3 H in its place] + AlCl₃(THF)", "eV": {"r²SCAN+rVV10": 2.63, "HSE06-D3(BJ)": 2.92, "rev-vdW-DF2": 2.38, "RPBE": 0.8, "ωB97M-V": 2.69}, "agreement": "The 4 methods with dispersion agree on the sign, and span 0.54 eV, or 21% of r²SCAN+rVV10's value. RPBE, without dispersion, has the same sign as r²SCAN+rVV10."}, {"quantity": "energy of the whole removal from this site", "definition": "[the starting surface] + 3 HCl + THF → [the surface without its Al atom and with 3 H in its place] + AlCl₃(THF)", "eV": {"r²SCAN+rVV10": -3.05, "HSE06-D3(BJ)": -2.79, "rev-vdW-DF2": -2.7, "RPBE": -2.3, "ωB97M-V": -2.9}, "agreement": "The 4 methods with dispersion agree on the sign, and span 0.35 eV, or 11% of r²SCAN+rVV10's value. RPBE, without dispersion, has the same sign as r²SCAN+rVV10."}, {"quantity": "energy of the whole removal from the bulk crystal", "definition": "[one Al atom's share of the bulk crystal] + 3 HCl + THF → AlCl₃(THF) + 1.5 H₂O", "eV": {"r²SCAN+rVV10": -0.13, "HSE06-D3(BJ)": -0.03, "rev-vdW-DF2": -0.13, "RPBE": -0.6, "ωB97M-V": -0.06}, "agreement": "The 4 methods with dispersion agree on the sign, and span 0.10 eV, or 77% of r²SCAN+rVV10's value. RPBE, without dispersion, has the same sign as r²SCAN+rVV10."}], "notes": ["With 3 Cl, the Al atom has moved 5.6 Å from its site.", "In the search for the surface with 3 Cl and 1 THF on its Al atom and 3 H on its O atoms, the learned potential met a form 3.20 eV below its own lowest, in which a ligand was no longer bonded to the reacting atom, and which DFT didn't calculate (DFT met a form 1.88 eV lower in which a ligand was no longer bonded to the reacting atom). That form was passed over, so the state may be metastable.", "With 3 Cl and 1 THF, the Al atom has moved 4.7 Å from its site, and is already partly removed.", "In r²SCAN+rVV10 the last THF's uptake costs energy. Only forms that hold it on this Al atom were counted, so that state may be a forced one, whose energy includes the cost of opening the site, or a lower form was missed. The bonds that tie the atom to the surface fall from 3 to 1."], "states": {"about": "All of these are r²SCAN+rVV10's, unless a key names another method. An atom's number is its place in the cell, and a bonded neighbour is any atom within about 1.3 times the sum of the covalent radii. A slab's gap and edges are those of the whole thin slab at its k-points, surface states and underside included, so they aren't the material's own. Where a molecule has no bound empty level, its LUMO is a state of its box. The dipole is the whole cell's, and is positive where its positive end is on top. Numbers differ from state to state. Positions are those of the reacting atom, its ligands and their bonded neighbours, or of the atoms around a vacancy, with the vacuum along +z.", "each": [{"state": "the starting surface", "formula": "Al₅₆O₈₄", "bonded_neighbours_Å": {"Al139": "O130 1.69, O126 1.69, O118 1.69"}, "bonds_that_tie_it_to_the_surface_Å": {"Al139": [1.69, 1.69, 1.69]}, "bader_charges_e": {"Al139": 2.55}, "gap_eV": {"r²SCAN+rVV10": 5.37, "HSE06-D3(BJ)": 6.18}, "band_edges_from_the_vacuum_eV": {"r²SCAN+rVV10": {"highest_filled": -6.65, "lowest_empty": -1.28}, "HSE06-D3(BJ)": {"highest_filled": -7.37, "lowest_empty": -1.19}}, "dipole_e_Å": 0.01, "positions_Å": "O118 10.56 3.56 12.62; O126 8.71 5.81 12.62; O130 7.69 3.08 12.62; Al139 8.98 4.15 12.76"}, {"state": "the surface with 3 Cl on its Al atom and 3 H on its O atoms", "formula": "Al₅₆H₃O₈₄Cl₃", "other_starts_relaxed_by_dft_lie_higher_by_eV": [0.71, 1.08], "bonded_neighbours_Å": {"Al139": "O129 1.87, O115 1.88, O122 1.88, Cl144 2.38, Cl143 2.39, Cl146 2.40", "H141": "O130 0.97", "H142": "O118 0.96", "H145": "O126 0.96"}, "bonds_that_tie_it_to_the_surface_Å": {"Al139": [1.87, 1.88, 1.88]}, "ligands'_bonds_to_metal_atoms_Å": ["Cl: Cl143–Al138 2.25, Cl143–Al139 2.39", "Cl: Cl144–Al136 2.25, Cl144–Al139 2.38", "Cl: Cl146–Al135 2.25, Cl146–Al139 2.40"], "rise_from_its_starting_place_Å": 1.1, "bader_charges_e": {"Al139": 2.55, "Cl143": -0.84, "Cl144": -0.84, "Cl146": -0.84, "sum over the ligands": -2.52}, "gap_eV": {"r²SCAN+rVV10": 5.41, "HSE06-D3(BJ)": 6.24}, "dipole_e_Å": -0.27}, {"state": "the surface with 3 Cl and 1 THF on its Al atom and 3 H on its O atoms", "formula": "Al₅₆C₄H₁₁O₈₅Cl₃", "other_starts_relaxed_by_dft_lie_higher_by_eV": [0.49, 0.55, 0.55, 0.78], "bonded_neighbours_Å": {"Al139": "O123 1.79, O142 1.89, Cl141 2.17, Cl158 2.37, Cl157 2.53", "H155": "O118 0.96", "H156": "O126 0.97", "H159": "O130 0.96"}, "bonds_that_tie_it_to_the_surface_Å": {"Al139": [1.79]}, "ligands'_bonds_to_metal_atoms_Å": ["Cl: Cl141–Al139 2.17", "THF: O142–Al139 1.89", "Cl: Cl157–Al136 2.20, Cl157–Al139 2.53", "Cl: Cl158–Al137 2.23, Cl158–Al139 2.37"], "rise_from_its_starting_place_Å": 2.14, "bader_charges_e": {"Al139": 2.53, "Cl141": -0.82, "O142": -1.21, "Cl157": -0.84, "Cl158": -0.84, "sum over the ligands": -2.51}, "gap_eV": {"r²SCAN+rVV10": 5.32, "HSE06-D3(BJ)": 6.17}, "band_edges_from_the_vacuum_eV": {"r²SCAN+rVV10": {"highest_filled": -6.52, "lowest_empty": -1.2}, "HSE06-D3(BJ)": {"highest_filled": -7.31, "lowest_empty": -1.14}}, "dipole_e_Å": 0.02, "positions_Å": "O118 10.48 3.58 12.58; O123 4.94 2.58 13.19; O126 8.71 5.80 12.58; O130 7.59 3.12 12.53; Al136 5.40 0.82 13.25; Al137 4.50 5.72 13.05; Al139 4.91 3.08 14.91; Cl141 6.91 3.42 15.69; O142 3.18 2.73 15.58; C143 2.09 3.74 15.75; C144 0.95 2.97 16.37; C145 1.05 1.62 15.67; C146 2.54 1.37 15.58; H147 1.86 4.13 14.76; H148 2.48 4.52 16.39; H149 1.09 2.87 17.45; H150 0.00 3.47 16.19; H151 0.56 0.82 16.22; H152 0.61 1.65 14.67; H153 2.82 0.86 14.67; H154 2.94 0.86 16.46; H155 10.68 3.28 13.48; H156 8.95 4.87 12.71; Cl157 5.45 0.66 15.45; Cl158 4.56 5.40 15.25; H159 7.47 3.30 13.47"}, {"state": "THF", "formula": "C₄H₈O", "bader_charges_e": {"O1": -1.09}}, {"state": "the surface without its Al atom and with 3 H in its place", "formula": "Al₅₅H₃O₈₄", "bonded_neighbours_Å": {"H140": "O130 0.96", "H141": "O126 0.97", "H142": "O118 0.96", "O130": "H140 0.96, Al111 1.80, Al102 1.89", "O118": "H142 0.96, Al107 1.80, Al104 1.89", "O126": "H141 0.97, Al112 1.79, Al105 1.86"}, "gap_eV": {"r²SCAN+rVV10": 5.38, "HSE06-D3(BJ)": 6.21}, "dipole_e_Å": 0.02, "positions_Å": "O118 10.51 3.57 12.57; O126 8.73 5.80 12.60; O130 7.70 3.14 12.57; H140 7.38 3.18 13.48; H141 8.92 4.85 12.69; H142 10.59 3.30 13.48"}, {"state": "AlCl₃(THF)", "formula": "AlC₄H₈OCl₃", "bonded_neighbours_Å": {"Al1": "O5 1.88, Cl3 2.11, Cl2 2.11, Cl4 2.12"}, "bader_charges_e": {"Al1": 2.5, "Cl2": -0.83, "Cl3": -0.83, "Cl4": -0.84, "O5": -1.21}, "homo_lumo_gap_eV": {"r²SCAN+rVV10": 6.84, "HSE06-D3(BJ)": 7.13}, "positions_Å": "Al1 7.11 8.49 7.99; Cl2 6.52 6.49 7.74; Cl3 6.08 9.95 6.87; Cl4 7.56 9.06 9.98; O5 8.82 8.51 7.22; C6 9.78 7.43 7.54; C7 11.13 8.05 7.23; C8 10.92 9.51 7.61; C9 9.54 9.80 7.08; H10 9.67 7.20 8.60; H11 9.50 6.58 6.93; H12 11.36 7.95 6.16; H13 11.93 7.57 7.79; H14 11.67 10.18 7.18; H15 10.94 9.63 8.70; H16 8.98 10.54 7.64; H17 9.52 10.04 6.02"}, {"state": "HCl", "formula": "HCl", "bonded_neighbours_Å": {"H1": "Cl2 1.28"}, "bader_charges_e": {"H1": 0.29, "Cl2": -0.29}}, {"state": "H₂O", "formula": "H₂O", "bonded_neighbours_Å": {"H1": "O2 0.96"}, "bader_charges_e": {"H1": 0.57, "O2": -1.14}}]}, "run_times": ["r²SCAN+rVV10 relaxation in our DFT code, with the learned potential PET-MAD choosing the steps, 12 runs (140 to 159 atoms): 36 to 255 s each on 16 vCPUs (AMD EPYC, Intel Xeon).", "r²SCAN+rVV10 single point in our DFT code, with a search for lower electronic states, 12 runs (140 to 159 atoms): 47 to 259 s each on 16 vCPUs (AMD EPYC, Intel Xeon, Intel Xeon 6975P-C).", "search for low forms with the learned potential PET-MAD and D3(BJ), 23 runs (142 to 170 atoms): 1,371 to 8,160 s each on 16 vCPUs (AMD EPYC, Intel Xeon).", "search for low forms with the learned potential PET-MAD and D3(BJ) (140 atoms): 2,277 s on 32 vCPUs (Intel Xeon).", "rev-vdW-DF2 single point in our DFT code, with a search for lower electronic states, 5 runs (140 to 159 atoms): 32 to 90 s each on 16 vCPUs (AMD EPYC, Intel Xeon).", "RPBE single point in our DFT code, with a search for lower electronic states, 5 runs (140 to 159 atoms): 20 to 77 s each on 16 vCPUs (AMD EPYC, Intel Xeon).", "HSE06-D3(BJ) single point in our DFT code, with a search for lower electronic states, 3 runs (140 to 142 atoms): 14 to 16 s each on one H200.", "ωB97M-V single point in our DFT code, with a search for lower electronic states, 2 runs (140 to 142 atoms): 20 to 26 s each on one H200.", "HSE06-D3(BJ) single point in our DFT code, with a search for lower electronic states (146 atoms): 258 s on 16 vCPUs (AMD EPYC).", "ωB97M-V single point in our DFT code, with a search for lower electronic states (146 atoms): 1,210 s on 16 vCPUs (Intel Xeon).", "HSE06-D3(BJ) single point in our DFT code, with a search for lower electronic states (159 atoms): 21 s on one H100.", "ωB97M-V single point in our DFT code, with a search for lower electronic states, 2 runs (142 to 159 atoms): 30 to 37 s each on one H100.", "search for a molecule's low forms with the learned potential OrbMol-v2, 4 runs (2 to 17 atoms): 8 to 55 s each on 8 vCPUs (AMD EPYC).", "r²SCAN+rVV10 relaxation of a molecule in our DFT code, with the learned potential OrbMol-v2 choosing the steps, 4 runs (2 to 17 atoms): 13 to 39 s each on 16 vCPUs (AMD EPYC).", "r²SCAN+rVV10 single point of a molecule in our DFT code, with a search for lower electronic states, 4 runs (2 to 17 atoms): 32 to 71 s each on 8 vCPUs (AMD EPYC, AMD EPYC 9755).", "rev-vdW-DF2 single point of a molecule in our DFT code, with a search for lower electronic states, 4 runs (2 to 17 atoms): 18 to 51 s each on 8 vCPUs (AMD EPYC).", "RPBE single point of a molecule in our DFT code, with a search for lower electronic states, 4 runs (2 to 17 atoms): 9 to 25 s each on 8 vCPUs (AMD EPYC, AMD EPYC 9755).", "HSE06-D3(BJ) single point of a molecule in our DFT code, with a search for lower electronic states, 3 runs (2 to 13 atoms): 17 to 38 s each on 8 vCPUs (AMD EPYC).", "a run of our DFT code that needed more memory (13 atoms): 41 s on 8 vCPUs (AMD EPYC).", "ωB97M-V single point of a molecule in our DFT code, with a search for lower electronic states (13 atoms): 18 s on one H200.", "HSE06-D3(BJ) single point of a molecule in our DFT code, with a search for lower electronic states (17 atoms): 11 s on one H100.", "ωB97M-V single point of a molecule in our DFT code, with a search for lower electronic states (17 atoms): 19 s on one H100.", "ωB97M-V single point of a molecule in our DFT code, with a search for lower electronic states, 2 runs (2 to 3 atoms): 60 to 66 s each on 8 vCPUs (AMD EPYC).", "r²SCAN+rVV10 single point of the bulk crystal in our DFT code, with a search for lower electronic states (10 atoms): 4 s on 16 vCPUs (AMD EPYC).", "rev-vdW-DF2 single point of the bulk crystal in our DFT code, with a search for lower electronic states (10 atoms): 5 s on 16 vCPUs (AMD EPYC).", "RPBE single point of the bulk crystal in our DFT code, with a search for lower electronic states (10 atoms): 4 s on 16 vCPUs (AMD EPYC).", "HSE06-D3(BJ) single point of the bulk crystal in our DFT code, with a search for lower electronic states (10 atoms): 13 s on one H200.", "ωB97M-V single point of the bulk crystal in our DFT code, with a search for lower electronic states (10 atoms): 15 s on one H200."]}